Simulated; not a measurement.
{"formula": "Y2GeCl2", "space_group": "R-3m", "property": "one free layer's structure and bands, and the energy to peel it off the crystal", "method": {"name": "r²SCAN+rVV10, with HSE06 for the gap that is marked so", "program": "dft", "known_error": "In our tests its exfoliation energies lay within the wide scatter of measurements for three crystals and 35% under the one measurement for a fourth, the gaps of 11 monolayers were on average a fifth narrower than tunnelling spectra give on a substrate (which itself narrows them), and the ionisation energies of three dichalcogenides were within 0.15 eV of the usual values on a substrate, so that with the narrow gaps their affinities came out 0.4 to 0.6 eV too large, while wide-gap BN's ionisation energy was 1.5 eV too small. Those tests were all without HSE06."}, "notes": ["The layer's values leave out spin–orbit coupling.", "The shortest contact between the crystal's layers is Cl–Cl.", "The layer was relaxed with about 14 Å of vacuum between its images, keeping its symmetry, and wasn't tested for distortions or unstable vibrations. Its cell is converged to about 0.3% by its stress, with any steps made between relaxations in fixed cells.", "The space group and the ground state are the bulk crystal's, as are the sizes of the errors in the later notes, though their warnings about the method hold for the layer too."], "caution": "Some of these results are doubtful; see the notes after them.", "values": {"exfoliation_energy_meV_per_Å2": 12.6, "exfoliation_energy_meV_per_atom": 36, "exfoliation_energy_from_a_better_stacking_meV_per_Å2": 13.3, "layer_band_gap_eV": 0.34, "layer_gap_is_direct": false, "layer_least_direct_gap_eV": 0.8, "layer_valence_top_at": "Γ", "layer_conduction_bottom_at": "M", "layer_band_gap_hse06_eV": 0.55, "layer_ionisation_energy_eV": 4.42, "layer_electron_affinity_eV": 4.07, "layer_magnetic_order": "none", "layer_thickness_between_outermost_nuclei_Å": 6.35, "layer_strain_when_freed_percent": 0.0, "layer_spacing_in_the_crystal_Å": 9.21, "shortest_contact_between_layers_Å": 3.71}, "structure": {"free_layer": {"layer_group_in_its_standard_setting": "p-3m1", "cell": {"a": 4.06, "b": 4.06, "gamma": 120.0}, "columns": ["element", "x", "y", "height_Å"], "atoms": [["Y", 0.6667, 0.3333, -1.612], ["Y", 0.3333, 0.6667, 1.612], ["Ge", 0.0, 0.0, 0.0], ["Cl", 0.3333, 0.6667, -3.176], ["Cl", 0.6667, 0.3333, 3.176]], "relaxed_in": "r²SCAN+rVV10"}, "bulk_crystal": {"cell": {"a": 4.06, "c": 27.629}, "sites": [["Y", "6c", 0, 0, 0.3917], ["Ge", "3a", 0, 0, 0], ["Cl", "6c", 0, 0, 0.2186]], "relaxed_in": "r²SCAN+rVV10", "starting_structure": "a calculated one, made by putting other elements into a structure from the Materials Project or the Crystallography Open Database and relaxing it with the learned potential PET-OMat"}}, "ground_state": {"method": "r²SCAN+rVV10", "program": "dft", "energy_above_hull_meV_per_atom": 0, "magnetic_order": "none"}, "notes_on_the_results": {"notes": ["By an estimate from runs of rigid layers, the crystal would gain 0.7 meV/Å² by sliding its layers to another stacking.", "Where the edges lie is less sure than the gap, since other valleys may come close.", "In HSE06, by the DFT code, at the same positions and without spin–orbit coupling, the layer's gap is 0.55 eV, indirect by 0.52 eV. The crystal's gap in HSE06 is 0.49 eV.", "The remaining notes are on the crystal's structure and ground state.", "In r²SCAN+rVV10, a gap as narrow as this crystal's is often half the real one, or less."]}, "run_times": {"this_property": ["r²SCAN+rVV10 single point, 7 runs (5 atoms): from 6 s to 15 s (both of those: 256 k-points) on 4 vCPUs (Intel Xeon), summing to 59 s.", "r²SCAN+rVV10 relaxation in a fixed cell, 2 runs (5 atoms, 64 k-points, cell with vacuum, 4 steps): 10 to 13 s each on 4 vCPUs (Intel Xeon).", "r²SCAN+rVV10 single point with band energies, 2 runs (5 atoms, 64 k-points, cell with vacuum): 9 s (bands at 33 k-points) and 11 s (bands at 71 k-points) on 4 vCPUs (Intel Xeon).", "HSE06 single point with band energies, 2 runs (5 atoms): 12 s (98 k-points, bands at 1 k-point, cell with vacuum) and 18 s (121 k-points, bands at 3 k-points) on 16 vCPUs (Intel Xeon).", "Together these used 15 vCPU-minutes."]}}